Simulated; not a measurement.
{"formula": "CsRbPdSe2", "space_group": "Imm2", "property": "relaxed structure and formation energy", "method": {"name": "r²SCAN+rVV10", "program": "dft"}, "notes": ["A learned potential took the relaxation's first steps, and DFT finished it. No distortion of lower symmetry was looked for, except any that an order of spins or orbitals brings, so the crystal may be unstable against one.", "The hull is built from a list of measured and predicted phases of these elements, in the same method. Most of those were relaxed by a learned potential and then loosely by DFT, which in a few left the potential's cell as it was.", "In our tests the cohesive energies of 22 transition metals missed by 0.4 eV per atom on average, and a compound carries its elements' errors in proportion.", "Our list of phases has no other structure of this formula, so none was compared."], "caution": "Some of these results are doubtful; see the notes after them.", "structure": {"cell": {"a": 3.815, "b": 7.721, "c": 10.326}, "sites": [["Cs", "2a", 0, 0, 0], ["Rb", "2a", 0, 0, 0.3875], ["Pd", "2b", 0, 0.5, 0.192], ["Se", "4d", 0, 0.2098, 0.6915]], "relaxed_in": "r²SCAN+rVV10", "before_relaxation": {"source": "a calculated one from the Open Quantum Materials Database", "space_group": "Imm2", "cell": {"a": 3.882, "b": 7.737, "c": 10.448}, "sites": [["Cs", "2a", 0, 0, 0], ["Rb", "2a", 0, 0, 0.3899], ["Pd", "2b", 0, 0.5, 0.1928], ["Se", "4d", 0, 0.2091, 0.6926]]}}, "values": {"formation_energy_eV_per_atom": -1.053, "energy_above_hull_meV_per_atom": 8, "cohesive_energy_eV_per_atom": 3.34, "band_gap_eV": 1.08, "gap_is_direct": false, "least_direct_gap_eV": 1.58, "density_g_per_cm3": 5.27, "volume_Å3_per_atom": 30.41, "magnetic_order": "none", "dimensions_of_bonding": 3, "is_polar": true, "nearest_neighbours_Å": {"Pd–Se": 2.5, "Rb–Se": 3.53, "Cs–Se": 3.55}, "neighbours": {"Cs": "6 Se (4 at 3.55 and 2 at 3.57 Å)", "Rb": "6 Se (2 at 3.53 and 4 at 3.57 Å)", "Pd": "4 Se at 2.50 Å [PdSe₄ square, angles 81 to 99°]", "Se": "2 Pd at 2.50 Å (99° apart), 3 Rb (1 at 3.53 and 2 at 3.57 Å) and 3 Cs (2 at 3.55 and 1 at 3.57 Å)"}, "shortest_distances_of_other_pairs_Å": {"Rb–Pd": 3.68, "Cs–Pd": 3.71, "Cs–Cs": 3.81, "Rb–Rb": 3.81, "Pd–Pd": 3.81}, "lowest_mixture_of_other_formulas": [{"formula": "Cs2PdSe2", "space_group": "Immm", "share_of_atoms": 0.5, "formation_energy_eV_per_atom": -1.077, "structure_is_by_analogy": true}, {"formula": "Rb2PdSe2", "space_group": "Immm", "share_of_atoms": 0.5, "formation_energy_eV_per_atom": -1.047, "structure_is_from": "the Materials Project"}], "energy_above_that_mixture_meV_per_atom": 8}, "notes_on_the_results": {"notes": ["Through its 4 Se, Pd shares edges with 2 Pd. That count leaves out Cs and Rb.", "The formation energy is relative to bcc Cs, bcc Rb, fcc Pd (ferromagnetic in r²SCAN+rVV10, unlike the real metal; the moments lower that metal by about 10 meV per Pd atom) and trigonal Se.", "No moments survive from a start with parallel spins.", "The band gap is indirect, from Γ to a point near k = (0.28, 0.49, 0.01). The least direct gap lies at the zone-boundary point k = (0.5, 0.5, 0.5). Here k is in the reciprocal axes of the conventional cell.", "At its size, the gap in r²SCAN+rVV10 is typically 20 to 40% too narrow, by our tests, and can be under half the real one."], "on_the_method": {"known_error": "On compounds with a large volume per atom in our tests, it missed measured formation enthalpies by 0.06 eV per atom and volumes by 1.7% on average. Its competing phases and elements may have used any of our builds. Put on one zero, their energies agreed within 0.13 meV per atom in nine of ten, but about one magnetic run in fifty ended in another state."}}, "run_times": {"relaxation_and_ground_state": ["The learned potential PET-MAD, first guess at the structure, which DFT may not use (5 atoms): 12 s on 4 vCPUs (AMD EPYC).", "r²SCAN+rVV10 single point, 2 runs (5 atoms): 11 s (288 k-points) and 16 s (72 k-points, spin-polarised) on 4 vCPUs.", "r²SCAN+rVV10 relaxation (5 atoms, 72 k-points, 5 steps): 11 s on 4 vCPUs (Intel Xeon).", "r²SCAN+rVV10 single point with band energies, 3 runs (5 atoms, 72 k-points): from 11 s (bands at 29 k-points) to 13 s (bands at 78 k-points) on 4 vCPUs, summing to 35 s.", "Together these used 5.7 vCPU-minutes."]}}